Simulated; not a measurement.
{"material": "amorphous Ge₁₈In₁₀S₆₄Te₈", "family": "infrared chalcogenide glasses", "design": {"base": "S", "second": "Ge", "second_percent": 18, "third": "In", "third_percent": 10, "fourth": "Te", "fourth_percent": 8}, "nominal_atomic_percent": {"Ge": 18.0, "In": 10.0, "S": 64.0, "Te": 8.0}, "method": "One cell of this glass, which learned potentials quenched from the melt and DFT then relaxed. One cell's values scatter about the glass's. The melts were cooled under a load, which was chosen to bring six trial glasses near their measured densities. So fast a quench leaves more disorder than a real glass has, and the composition may really crystallise or unmix. VASP then calculated the cells in r²SCAN+rVV10 at one k-point, without spin. A cell counts as relaxed if no force is over 0.15 eV/Å. A learned potential proposes how the ions follow a strain or a field, and directions in which it slides are pinned. That can leave one cell's modulus a fifth too high. The moduli are Voigt's averages, an upper bound. Neighbours are counted within 0.4 Å of the sum of their covalent radii but not across four-membered rings, and their means are over the atoms. The mean bond length averages each kind of bond's median. The formation energy is from the elements' crystals and molecules, whose runs had their own cutoff and k-meshes, with no correction. The electrons' responses are plain r²SCAN's. The spectrum is of independent electrons on a finer mesh, with the empty bands raised by HSE06's shift. Tauc's line is fitted where α is 100,000 to 400,000 per cm. The index is at 1550 nm, from that spectrum alone. The index leaves out the defects' absorption, below the Tauc gap or under 0.25 eV in r²SCAN. A nearly gapless cell's index can be a fifth from the others'.", "check_against_measurements": {"summary": "Against measurements on chalcogenide films and glasses, this method's mean error, and its root-mean-square error in a change, were: density 3% low and 4% (32 cases, and 1 with no value); Young's modulus 14% low and 20% (32 cases); index 7% high and 11% (18 cases); dielectric constant κ 4% high and 24% (8 cases, and 2 with no value); Tauc gap 22% low and 29% (27 cases). Over amorphous materials of all sorts, they were 1% high and 2% for 50 bond lengths, and 1% high and 13% for 53 coordination numbers. Between like materials the Tauc gap did no better than predicting no change. There were too few cases to judge dielectric constant κ. No formation energy or thermal conductivity was compared.", "properties": {"density": {"bar": "met", "least_change_taken_as_resolved": "10%"}, "Young's modulus": {"bar": "missed, with an error in a change of 20%, against a bar of 13% and 44% for predicting no change", "least_change_taken_as_resolved": "22%"}, "refractive index": {"bar": "missed, with an error in a change of 11%, against a bar of 3.5% and 22% for predicting no change", "least_change_taken_as_resolved": "13%"}, "mean bond length": {"bar": "missed, with an error in a change of 2.7% among films, against a bar of 2% and 22% for predicting no change", "least_change_taken_as_resolved": "4%"}, "mean coordination number": {"bar": "missed, with an error in a change of 13% (15% among films), against a bar of 10% and 69% for predicting no change", "least_change_taken_as_resolved": "17%"}}, "failed": {"Tauc gap, between like materials": "an error in a change of 29%, against a bar of 9% and 24% for predicting no change"}}, "atoms_in_the_cell": {"Ge": 18, "In": 10, "S": 64, "Te": 8}, "density_g_per_cm3": 3.346, "youngs_modulus_gpa": 21.802, "mean_coordination": 2.64, "mean_bond_length_angstrom": 2.342, "formation_energy_ev_per_atom": -0.272, "bulk_modulus_gpa": 14.615, "shear_modulus_gpa": 8.711, "failures": [], "structure_from_the_learned_potential": {"cubic_cell_side_angstrom": 14.06, "positions_angstrom": {"Ge": [[1.549, 0.916, 0.719], [0.471, 11.808, 13.453], [7.958, 3.349, 12.805], [8.544, 8.8, 8.276], [13.19, 8.461, 9.439], [5.924, 6.812, 8.628], [6.914, 7.695, 5.522], [3.708, 5.883, 0.358], [1.076, 11.849, 9.937], [9.86, 5.086, 0.823], [7.248, 11.305, 13.34], [4.978, 4.931, 6.061], [1.728, 8.943, 1.197], [6.97, 6.624, 13.224], [6.381, 9.196, 10.952], [7.811, 11.858, 2.198], [11.297, 1.299, 8.774], [12.654, 8.931, 13.96]], "In": [[11.975, 1.956, 1.112], [0.248, 12.022, 6.507], [10.108, 12.756, 4.844], [9.163, 13.989, 12.897], [0.703, 2.589, 3.637], [4.184, 7.208, 3.494], [8.327, 0.704, 7.012], [11.358, 2.228, 5.131], [4.732, 2.333, 13.604], [10.79, 11.75, 8.201]], "S": [[8.129, 6.71, 8.915], [10.185, 3.374, 2.157], [2.682, 1.708, 2.494], [5.878, 0.547, 7.324], [9.954, 11.75, 2.63], [1.253, 13.462, 4.646], [1.66, 6.813, 0.521], [3.213, 6.091, 5.501], [13.682, 9.204, 1.852], [11.996, 7.591, 11.154], [9.467, 2.45, 8.257], [7.047, 10.269, 9.128], [4.35, 5.089, 2.264], [12.286, 7.736, 7.539], [6.911, 2.71, 0.611], [8.046, 8.307, 12.172], [3.268, 4.233, 13.038], [11.325, 6.637, 1.509], [7.294, 10.01, 1.082], [0.781, 13.151, 11.707], [8.068, 1.628, 11.431], [3.311, 0.329, 13.566], [8.994, 11.65, 12.089], [12.416, 2.568, 10.26], [12.411, 0.857, 6.934], [5.372, 8.227, 7.027], [1.291, 13.328, 8.338], [13.416, 7.26, 12.591], [2.777, 10.407, 10.067], [13.965, 6.896, 6.696], [2.241, 10.449, 13.668], [6.646, 12.391, 3.996], [13.266, 10.721, 9.39], [12.756, 1.06, 3.382], [5.101, 4.767, 8.298], [1.811, 8.87, 11.037], [6.273, 8.525, 3.644], [12.04, 4.566, 5.395], [4.714, 2.831, 5.142], [10.604, 8.328, 0.532], [6.706, 4.913, 11.794], [11.038, 13.488, 9.927], [5.417, 10.851, 12.139], [8.808, 8.749, 6.06], [8.709, 12.291, 6.89], [12.544, 10.893, 12.964], [5.021, 7.57, 13.774], [10.022, 4.252, 12.838], [3.328, 1.979, 6.437], [1.768, 10.054, 6.485], [11.405, 0.205, 13.624], [7.129, 13.282, 0.485], [10.367, 9.523, 9.25], [7.025, 5.443, 5.322], [1.23, 7.67, 9.456], [3.025, 9.343, 2.898], [2.556, 2.046, 10.261], [0.205, 2.626, 0.25], [11.98, 11.396, 5.972], [9.203, 1.06, 4.651], [1.431, 2.472, 6.13], [7.9, 6.15, 1.127], [0.364, 13.114, 1.204], [4.898, 7.586, 10.443]], "Te": [[5.52, 13.637, 9.491], [13.645, 4.007, 8.732], [5.02, 2.063, 10.608], [0.769, 8.451, 5.039], [1.725, 4.358, 10.349], [13.508, 5.052, 3.545], [3.442, 13.31, 5.448], [4.748, 13.793, 3.078]]}}, "structure_relaxed_by_dft": {"cubic_cell_side_angstrom": 14.0, "positions_angstrom": {"Ge": [[1.519, 0.883, 0.723], [0.435, 11.762, 13.373], [7.839, 3.401, 12.751], [8.557, 8.699, 8.252], [13.2, 8.405, 9.456], [5.899, 6.746, 8.571], [6.941, 7.619, 5.471], [3.572, 5.897, 0.339], [1.142, 11.814, 9.891], [9.717, 5.117, 0.866], [7.22, 11.236, 13.218], [4.988, 4.852, 5.971], [1.697, 8.982, 1.282], [6.817, 6.653, 13.21], [6.317, 9.136, 10.866], [7.792, 11.841, 2.127], [11.414, 1.193, 8.793], [12.586, 8.904, 13.951]], "In": [[11.75, 1.932, 1.194], [0.29, 11.926, 6.497], [10.03, 12.648, 4.8], [9.086, 13.941, 12.735], [0.582, 2.66, 3.333], [4.201, 7.188, 3.443], [8.332, 0.678, 7.053], [11.32, 2.1, 5.318], [4.562, 2.459, 13.545], [10.779, 11.627, 8.167]], "S": [[8.101, 6.611, 8.892], [10.037, 3.439, 2.256], [2.722, 1.671, 2.446], [5.862, 0.521, 7.343], [9.953, 11.79, 2.497], [1.28, 13.421, 4.62], [1.546, 6.816, 0.742], [3.198, 5.996, 5.436], [13.583, 9.294, 1.921], [11.98, 7.61, 11.187], [9.697, 2.463, 8.124], [7.051, 10.187, 9.059], [4.348, 5.049, 2.18], [12.306, 7.577, 7.575], [6.817, 2.686, 0.594], [7.964, 8.267, 12.124], [3.055, 4.326, 12.892], [11.172, 6.663, 1.573], [7.232, 9.975, 1.044], [0.697, 13.123, 11.624], [7.965, 1.738, 11.275], [3.17, 0.404, 13.347], [8.998, 11.569, 12.0], [12.599, 2.359, 10.361], [12.582, 0.729, 7.0], [5.361, 8.144, 6.95], [1.486, 13.243, 8.27], [13.366, 7.203, 12.647], [2.803, 10.351, 10.152], [0.001, 6.74, 6.794], [2.237, 10.452, 13.658], [6.678, 12.372, 3.954], [13.3, 10.677, 9.229], [12.629, 1.012, 3.425], [5.183, 4.65, 8.217], [1.779, 8.847, 11.116], [6.316, 8.505, 3.614], [11.914, 4.477, 5.626], [4.792, 2.752, 5.054], [10.513, 8.358, 0.575], [6.531, 4.941, 11.776], [10.883, 13.385, 9.932], [5.371, 10.824, 12.018], [8.86, 8.623, 6.04], [8.665, 12.18, 6.885], [12.482, 10.821, 12.845], [4.865, 7.627, 13.713], [9.9, 4.302, 12.805], [3.316, 1.98, 6.314], [1.816, 9.923, 6.462], [11.362, 0.506, 13.282], [7.081, 13.242, 0.377], [10.368, 9.407, 9.262], [7.044, 5.362, 5.242], [1.292, 7.615, 9.505], [3.075, 9.373, 2.917], [2.609, 2.019, 9.989], [0.155, 2.715, 0.574], [11.937, 11.298, 5.909], [9.148, 1.041, 4.669], [1.479, 2.544, 5.933], [7.745, 6.163, 1.17], [0.246, 13.083, 1.176], [4.818, 7.53, 10.355]], "Te": [[5.512, 13.513, 9.487], [13.335, 4.222, 9.079], [5.137, 2.01, 10.595], [0.748, 8.32, 5.104], [2.048, 4.29, 9.566], [13.296, 5.121, 3.799], [3.471, 13.234, 5.34], [4.787, 13.754, 2.977]]}}, "run_times": ["melt and quench on a learned NEP in LAMMPS, and an anneal on PET-MAD-S 1.6, 6 runs (100 atoms): 1,230 to 1,374 s each on 4 vCPUs (AMD EPYC).", "r²SCAN+rVV10 relaxation in VASP, 6 runs (100 atoms): 342 to 2,182 s each on 16 vCPUs (AMD EPYC, Intel Xeon).", "r²SCAN response to a field in VASP, 3 runs (100 atoms): 1,069 to 5,692 s each on 16 vCPUs (AMD EPYC, Intel Xeon).", "r²SCAN+rVV10 force constants in VASP, 2 runs (100 atoms): 716 to 845 s each on 16 vCPUs (AMD EPYC).", "r²SCAN+rVV10 elastic constants in VASP, 6 runs (100 atoms): 717 to 1,407 s each on 16 vCPUs (AMD EPYC, Intel Xeon).", "HSE06 levels in VASP, 4 runs (100 atoms): 229 to 887 s each on 16 vCPUs (AMD EPYC, Intel Xeon).", "r²SCAN optical spectrum in VASP, 4 runs (100 atoms): 667 to 1,277 s each on 16 vCPUs (AMD EPYC, Intel Xeon).", "r²SCAN response to a field in VASP, with no result: 225 s on 16 vCPUs (AMD EPYC)."]}